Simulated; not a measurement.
{"formula": "HfTi2AgN", "space_group": "P4/mmm", "property": "altermagnetism and spin splitting", "method": {"name": "r²SCAN", "program": "dft", "known_error": "Its classing of a given order agreed with a second analysis for all 137 antiferromagnets in our tests, so it is as sure as the calculated order and structure."}, "notes": ["The values leave out spin–orbit coupling."], "caution": "The crystal's structure or ground state is in some doubt; see the notes after the results.", "values": {"is_altermagnet": false, "largest_spin_moment_within_a_sphere_μB": 0.33}, "structure": {"cell": {"a": 4.138, "c": 4.422}, "sites": [["Hf", "1a", 0, 0, 0], ["Ti", "2e", 0, 0.5, 0.5], ["Ag", "1c", 0.5, 0.5, 0], ["N", "1b", 0, 0, 0.5]], "relaxed_in": "r²SCAN", "starting_structure": "a calculated one from the Alexandria database"}, "ground_state": {"method": "r²SCAN", "program": "dft", "energy_above_hull_meV_per_atom": 77, "magnetic_order": "antiferromagnetic"}, "notes_on_the_results": {"notes": ["In the calculated order, spins are parallel out to 4.14 Å, and opposed in all of the Ti–Ti pairs at 4.42 Å and in all at 5.30 Å. The real crystal's pattern can be another.", "It isn't an altermagnet, since a translation takes one spin's atoms to the other's, which makes the two spins' bands the same at every k-point. None of the orders that were searched is one.", "The remaining notes are on the crystal's structure and ground state.", "DFT often gives a metal weak moments that the real one lacks, so this one's may not be real."]}}